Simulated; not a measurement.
{"formula": "AgNiScF6", "space_group": "P-31c", "property": "dielectric response", "method": {"name": "r²SCAN+U (U = 2.4 eV on Ni) finite displacements for the vibrations and the Born charges, by forces and Berry phases, and HSE06 perturbation theory for the electronic permittivity, at 0 K, in its magnetic order", "program": "dft", "known_error": "In our tests of this method on magnetic insulators in which HSE06 gave a value, most of them with a U, the electronic permittivity was typically 5% from the measured one (12 crystals, whose mean errors reached 10%), and the static one typically 7% (15, many measured at room temperature, whose mean errors reached 21%)."}, "notes": ["Perturbation theory here doesn't take r²SCAN with spin, so the electronic permittivity is HSE06's, on the same structure.", "The indices and the reflectance, at normal incidence, hold well below the gap and above the vibrations, and the polarisability is by Clausius and Mossotti's relation. A single permittivity is a mean over directions, and the single index and the reflectance follow from the mean electronic permittivity. The principal indices are listed lowest first, and the birefringence is their spread.", "Tensors have x along a and y in the plane of a and b, and a Born tensor is that of the atom at its site's listed position, with a row for each direction of the field.", "The listed frequencies are harmonic, at Γ and transverse, with each degenerate set given once. Stability away from Γ wasn't calculated.", "The remaining notes are on the crystal's structure and ground state.", "In our tests on five chlorides and bromides, the gap in r²SCAN with a U was up to 1.5 eV too narrow. We have tested no fluoride, whose gap may be several eV too narrow.", "r²SCAN+U can choose the wrong magnetic order, or give one to a crystal that really has none."], "caution": "The crystal's structure or ground state is in some doubt; see the notes after the results.", "values": {"static_permittivity": 6.45, "electronic_permittivity": 2.3, "ionic_permittivity": 4.15, "refractive_index": 1.52, "principal_refractive_indices": [1.485, 1.533, 1.533], "birefringence": 0.048, "reflectance_below_the_gap": 0.042, "electronic_polarisability_Å3_per_formula_unit": 9.21, "static_permittivity_tensor": [[6.42, 0, 0], [0, 6.42, 0], [0, 0, 6.5]], "electronic_permittivity_tensor": [[2.35, 0, 0], [0, 2.35, 0], [0, 0, 2.2]], "born_charges_e": [{"site": "Ag", "mean": 1.39, "tensor": [[1.34, -0.03, 0], [0.03, 1.34, 0], [0, 0, 1.47]]}, {"site": "Ni", "mean": 2.05, "tensor": [[2.27, 0, 0], [0, 2.27, 0], [0, 0, 1.61]]}, {"site": "Sc", "mean": 3.55, "tensor": [[3.83, 0, 0], [0, 3.83, 0], [0, 0, 2.97]]}, {"site": "F", "mean": -1.16, "tensor": [[-1.45, -0.19, 0.29], [-0.15, -1.03, -0.28], [0.29, -0.26, -1.01]]}], "infrared_active_frequencies_cm-1": [72, 74, 98, 114, 148, 179, 194, 263, 298, 353, 369, 371, 439, 460], "permittivity_that_each_adds": [1.0, 0.03, 0.81, 0.0, 0.01, 0.01, 0.39, 0.0, 0.02, 0.07, 0.61, 0.51, 0.35, 0.33], "other_optical_frequencies_cm-1": [51, 73, 99, 128, 136, 182, 188, 195, 204, 260, 287, 358, 362, 368, 425, 425, 455, 486, 486, 538], "highest_polar_longitudinal_frequency_cm-1": 567}, "structure": {"cell": {"a": 5.392, "c": 10.129}, "sites": [["Ag", "2b", 0, 0, 0], ["Ni", "2c", "1/3", "2/3", 0.25], ["Sc", "2d", "2/3", "1/3", 0.25], ["F", "12i", 0.0018, 0.3704, 0.1436]], "relaxed_in": "r²SCAN+U (U = 2.4 eV on Ni)", "starting_structure": "a calculated one from the Alexandria database"}, "ground_state": {"method": "r²SCAN+U", "program": "dft", "energy_above_hull_meV_per_atom": 53, "magnetic_order": "ferromagnetic", "kind_of_order_is_decided_in_this_method": false}, "notes_on_the_results": {"notes": ["Of the 4.15 that the ions add to the mean permittivity, 1.00 comes from the vibration at 72 cm⁻¹ (kinetic energy 49% Ag and 44% F), 0.81 from that at 98 cm⁻¹ (66% Ag and 20% F) and 0.61 from that at 369 cm⁻¹ (80% F and 15% Ni). The polar vibrations' mean frequency, weighted by what each adds and taken over inverse squares, is 116 cm⁻¹.", "The lowest optical vibration's kinetic energy is 53% F, 27% Ni and 20% Sc, and the highest one's 56% F and 35% Sc.", "The structure's symmetry forbids piezoelectricity.", "For comparison, the crystal was relaxed again and calculated wholly in PBEsol, with a U of 6.2 eV on Ni. Its volume there is 0.2% smaller. Its gap on the k-mesh is then 2.83 eV. That gives a mean electronic permittivity of 2.60 and a static one of 7.17, with the lowest vibration at 46 cm⁻¹. That relaxation, and any run in PBEsol with phonons or Berry phases, count in this record's times, but not in its values.", "The remaining notes are on the crystal's structure and ground state.", "The magnetic order is undecided, since the lowest states are too close to rank with confidence."]}, "run_times": {"this_property": ["r²SCAN+U finite-difference Γ-point phonons with their ground state (18 atoms, 48 k-points, spin-polarised): 1.7 min on 16 vCPUs (Intel Xeon).", "r²SCAN+U single point with Berry-phase polarisation (18 atoms, 75 k-points, spin-polarised): 15 s on 4 vCPUs (AMD EPYC).", "r²SCAN+U single point with Berry-phase polarisation, 9 runs (18 atoms, 75 k-points, spin-polarised): 22 to 63 s each on 16 vCPUs, summing to 5.9 min.", "HSE06 single point (18 atoms, 12 k-points, spin-polarised): 26 s on 16 vCPUs (Intel Xeon).", "HSE06 DFPT permittivity and Born charges with their ground state (18 atoms, 12 k-points, further k-points of its own for the field's response, spin-polarised): 5.2 min on 16 vCPUs (Intel Xeon).", "PBEsol+U single point, 2 runs (18 atoms, spin-polarised): 9 s (48 k-points) and 17 s (196 k-points) on 4 vCPUs (AMD EPYC).", "PBEsol+U relaxation (18 atoms, 48 k-points, spin-polarised, 5 steps): 15 s on 4 vCPUs (AMD EPYC).", "PBEsol+U single point with band energies, 2 runs (18 atoms, 196 k-points, spin-polarised): 9 s (bands at 33 k-points) and 15 s (bands at 36 k-points) on 16 vCPUs (Intel Xeon).", "PBEsol+U DFPT Γ-point phonons, permittivity and Born charges with their ground state (18 atoms, 75 k-points, further k-points of its own for the field's response, spin-polarised): 81 s on 16 vCPUs (Intel Xeon).", "Together these used 4.1 vCPU-hours."]}}